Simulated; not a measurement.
{"formula": "CaYAl3O7", "space_group": "P2_1", "property": "large polarons", "method": {"name": "r²SCAN, by Fröhlich's model and Feynman's solution of it, from the band masses, the Born charges and the vibrations at Γ", "program": "dft", "known_error": "In our tests on six simple semiconductors and halides, the electrons' coupling lay within 20% of the value that follows from measurements in five (listed by Devreese, arXiv:cond-mat/0004497) and was half of it in CuCl (whose measured phonon we took from memory), and holes, edges of d or f bands and compounds of Pb, Bi or Po weren't tested."}, "notes": ["Masses are in electron masses, at the polar phonons' energy from each band edge, and α is the Fröhlich coupling. The model leaves out short-range forces, which can trap a carrier whatever its α.", "Here k is in the reciprocal vectors of the cell that is given.", "The remaining notes are on the crystal's structure and ground state.", "The gap in r²SCAN is typically 20 to 30% too narrow, by our tests."], "caution": "Some of these results are doubtful; see the notes after them.", "structure": {"cell": {"a": 5.044, "b": 7.675, "c": 7.693, "beta": 90.68}, "sites": [["Ca", "2a", 0.0224, 0, 0.0817], ["Y", "2a", 0.0063, 0.6798, 0.4053], ["Al", "2a", 0.4621, 0.1967, 0.8902], ["Al", "2a", 0.4545, 0.4851, 0.6027], ["Al", "2a", 0.5007, 0.8398, 0.7414], ["O", "2a", 0.2028, 0.9839, 0.4044], ["O", "2a", 0.1964, 0.6991, 0.1276], ["O", "2a", 0.2769, 0.4216, 0.4126], ["O", "2a", 0.2976, 0.0064, 0.8197], ["O", "2a", 0.3068, 0.3491, 0.7543], ["O", "2a", 0.3019, 0.6874, 0.6325], ["O", "2a", 0.3246, 0.2351, 0.093]], "relaxed_in": "r²SCAN", "starting_structure": "a calculated one from the Materials Project"}, "values": {"electron_frohlich_coupling": 2.8, "electron_polaron_binding_meV": 166, "electron_polaron_mass_m_e": 0.89, "hole_frohlich_coupling": null, "hole_polaron_binding_meV": null, "hole_polaron_mass_m_e": null, "mean_longitudinal_polar_phonon_meV": 57}, "ground_state": {"method": "r²SCAN", "program": "dft", "energy_above_hull_meV_per_atom": 30, "magnetic_order": "none"}, "notes_on_the_results": {"notes": ["ε∞ is 3.07 and ε₀ is 12.5, and 1/ε∞ − 1/ε₀, as a mean over directions, is 0.243. The longitudinal polar modes that screen most lie between 24 and 116 meV. One mean stands for them only roughly.", "Electrons, at Γ: the conductivity mass is 0.50, and α uses ⟨√m⟩² = 0.50. Summed over the polar modes, α is 2.80, and with a mean phonon of 57 meV the length √(ħ/2mω) is 11.5 Å. The polaron is bound by 166 meV, and its mass is 0.89.", "Holes, at the zone-boundary point k = (0.5, 0, 0): the conductivity mass is 6.2, and α uses ⟨√m⟩² = 8.9. Summed over the polar modes, α is 12.05, and with a mean phonon of 56 meV the length √(ħ/2mω) is 2.8 Å. The polaron is bound by 1030 meV, and its mass is 6100. With the band's anisotropy, the coupling is taken to add to the polaron's mass as α = 15.75 would in a round band. By direction and band, the masses run from about 3.1 to 24 or more, so one mass stands for them only roughly. The polaron's binding and mass are unsure, since so strongly coupled a carrier may well trap itself and hop, which a large polaron's model doesn't describe. None of these numbers for the holes counts as a value, since in r²SCAN another valley at a point near k = (0.5, 0.39, −0.5), or a flat stretch of the band, lies within 0.05 eV of their edge, and the model leaves that out.", "The remaining notes are on the crystal's structure and ground state.", "Learned potentials relaxed some other structures of this formula and put them higher, and DFT didn't calculate them, so one may still be lower."]}, "run_times": {"this_property": ["r²SCAN DFPT Γ-point phonons, permittivity and Born charges with their ground state (24 atoms, 45 k-points, further k-points of its own for the field's response): 67 s on 16 vCPUs (AMD EPYC).", "r²SCAN single point with band energies, 4 runs (24 atoms, 45 k-points): from 10 s (bands at 27 k-points) to 26 s (bands at 105 k-points) on 16 vCPUs (AMD EPYC), summing to 69 s.", "r²SCAN single point with band energies (24 atoms, 45 k-points, bands at 6 k-points): 25 s on 4 vCPUs (AMD EPYC).", "Together these used 38 vCPU-minutes."]}}